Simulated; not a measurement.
{"material": "amorphous Si₀.₈Hf₀.₂O₂ on monolayer MoS₂", "family": "amorphous insulators on monolayer channels", "design": {"channel": "MoS2", "host": "Si", "guest": "Hf", "share": 0.2, "nitrogen": 0}, "what": "one periodic stack of amorphous Si₀.₈Hf₀.₂O₂ and monolayer MoS₂, with two interfaces", "formula": "Hf8Mo12H8O84S24Si32", "method": "A stack is periodic, with one perfect trigonal prismatic sheet of 12 formula units between the two faces of a film of the insulator. The film was melted and quenched alone by the learned potential PET-MAD, with every mass set to 25 u, and four hydrogens on each face, which extra anions balance (two H₂O in an oxide). Restraints kept it within 21 Å, the anions apart, and each hydrogen on an anion near its face. That potential, with D3's dispersion, laid the sheet on the film and set the stack's height. Then r²SCAN+rVV10 relaxed its atoms for up to about eight steps at Γ, and r²SCAN at one other k-point lined up the sheet and the film's middle by the potentials at their atoms. The insulator's edges are medians over 6 cells of the glass alone, which PET-MAD quenched and r²SCAN relaxed. They are from PBE0 with 1/ε∞ of exact exchange, in one snapshot of PET-MAD's zero-point and 300 K vibrations. The sheet is cut from the 2H crystal, as r²SCAN+rVV10 relaxes that. Its edges are the free sheet's in HSE06, each moved as spin–orbit coupling moves r²SCAN's. The code is our DFT code, but for the crystal, the spin–orbit shifts and the glass's ε∞, which are VASP's.", "check_against_measurements": {"summary": "This method failed its check, against 20 barriers for holes by photoemission on MoS₂ and WS₂ of one or more layers. A change of insulator was 1.31 eV off (root mean square), where 0.5 was allowed and predicting no change gives 1.28. The values were 1.0 eV off, and the worst, one each of TiO₂ and ZnO, 2.5 eV. Three changes of channel on silica were 0.95 eV off, against 0.57. Six conduction edges by internal photoemission were from 0.4 eV too low to 1.4 eV too high. These figures are from before hydrogen was tethered to the anions in the melt. The channel's gap, which the barrier for electrons subtracts, is unchecked, as are the density, the permittivity and the bonds.", "properties": {}}, "caveats": ["The barriers rest on the dipoles of the film's faces, which the potential and the assumed amount of hydrogen set, and the standard errors leave that out. The potential feels no long-range field, and nothing keeps a film unpolarised. So a stack's barriers are for the film's middle, between faces whose own can differ by 2 eV. An insulator that is grown on a sheet may meet it quite differently, and its screening of the sheet's gap isn't included.", "A stack has a gap if r²SCAN gives it over 0.3 eV at its one k-point. The others are averaged in, and the mean is unsound if they are the majority.", "By our own rule, a cell is partly crystallised if its cations' strongest Bragg peak is over half a perfect crystal's. Glassy ones have 0.15 to 0.4 of it, and some lie between.", "The hybrid's gaps of these glasses can miss those of real films by about 2 eV either way. Silica's is 9.9 eV against a measured 8.9 (Afanas'ev and Stesmans, 2000).", "The quick quench leaves defects in some films, such as molecules of water, or silicon with under four anions."], "against_photoemission": "This very pair wasn't compared. In the check's SiO₂ on monolayer MoS₂, the insulator's conduction edge over the channel's valence edge is 1.41 eV above one group's measured value. In the check's SiO₂ on multilayer MoS₂, the insulator's conduction edge over the channel's valence edge is 0.97 eV above one group's measured value. This design may miss by another amount.", "this_stack": {"electron_barrier_ev": 2.89, "hole_barrier_ev": 3.976, "r2scan_gap_at_one_k_point_ev": 2.121}, "mean_of_all_stacks": {"electron_barrier_ev": 3.013, "hole_barrier_ev": 3.854, "percent_with_a_gap": 100.0}, "partly_crystallised": false, "strongest_bragg_peak_of_the_cations": 0.278, "closest_pair_across_without_hydrogen": {"atoms": "S–O", "angstrom": 3.04}, "hydrogens_on_no_anion": 0, "oxygens_with_two_or_more_hydrogens": 0, "silicons_with_under_four_anions": 1, "quench_ps": 13.8, "structure_from_learned_potential": {"lattice_angstrom": [[11.0, 0.0, 0.0], [-5.5, 9.526, 0.0], [0.0, 0.0, 26.617]], "sites_fractional": [["Mo", 0.1774, 0.6635, 0.053], ["S", 0.8441, 0.3315, 0.9941], ["S", 0.8428, 0.3295, 0.1112], ["Mo", 0.3437, 0.9968, 0.053], ["S", 0.0103, 0.6624, 0.9952], ["S", 0.0104, 0.6643, 0.1113], ["Mo", 0.1774, 0.1648, 0.0527], ["S", 0.8437, 0.829, 0.9937], ["S", 0.8445, 0.8312, 0.11], ["Mo", 0.3426, 0.4964, 0.0527], ["S", 0.0119, 0.1653, 0.9937], ["S", 0.0094, 0.1631, 0.1107], ["Mo", 0.5096, 0.83, 0.0521], ["S", 0.1775, 0.4978, 0.9943], ["S", 0.1766, 0.4972, 0.1113], ["Mo", 0.5095, 0.3303, 0.0528], ["S", 0.1769, 0.9976, 0.9948], ["S", 0.1768, 0.9975, 0.1111], ["Mo", 0.6766, 0.6632, 0.0525], ["S", 0.3439, 0.3312, 0.9944], ["S", 0.3433, 0.3307, 0.1113], ["Mo", 0.8449, 0.9971, 0.0514], ["S", 0.5095, 0.6626, 0.9941], ["S", 0.5091, 0.6635, 0.1105], ["Mo", 0.6768, 0.1643, 0.052], ["S", 0.3426, 0.83, 0.9943], ["S", 0.3443, 0.8307, 0.1112], ["Mo", 0.8428, 0.4963, 0.0532], ["S", 0.509, 0.1641, 0.9942], ["S", 0.5108, 0.1641, 0.111], ["Mo", 0.0103, 0.83, 0.0526], ["S", 0.6763, 0.4963, 0.9945], ["S", 0.6759, 0.497, 0.1113], ["Mo", 0.0107, 0.3309, 0.0526], ["S", 0.6766, 0.997, 0.9934], ["S", 0.679, 0.9981, 0.109], ["O", 0.2321, 0.4295, 0.8428], ["O", 0.3617, 0.0197, 0.692], ["O", 0.3681, 0.3272, 0.6936], ["O", 0.4994, 0.8182, 0.2884], ["O", 0.5353, 0.2657, 0.5105], ["O", 0.2284, 0.9287, 0.3514], ["O", 0.8114, 0.5811, 0.5091], ["Hf", 0.2943, 0.6279, 0.8328], ["Si", 0.787, 0.2162, 0.7468], ["O", 0.6007, 0.3922, 0.7421], ["O", 0.5281, 0.0339, 0.5349], ["O", 0.4106, 0.5956, 0.4297], ["O", 0.6718, 0.4987, 0.5955], ["O", 0.0414, 0.418, 0.3092], ["Si", 0.402, 0.9139, 0.5007], ["O", 0.1523, 0.5578, 0.5884], ["Si", 0.46, 0.4001, 0.7458], ["Si", 0.1224, 0.0191, 0.5673], ["O", 0.2877, 0.7962, 0.5386], ["O", 0.1647, 0.6898, 0.8543], ["O", 0.0184, 0.1135, 0.3707], ["Si", 0.2787, 0.7212, 0.5917], ["O", 0.5359, 0.0926, 0.3894], ["O", 0.9482, 0.9803, 0.236], ["Si", 0.0947, 0.468, 0.5367], ["O", 0.9718, 0.2639, 0.2216], ["O", 0.556, 0.0048, 0.64], ["O", 0.0886, 0.2071, 0.7851], ["O", 0.5998, 0.8238, 0.3817], ["Si", 0.4498, 0.7582, 0.4118], ["Si", 0.8185, 0.9166, 0.5785], ["Si", 0.6872, 0.372, 0.62], ["O", 0.1749, 0.7037, 0.2942], ["Si", 0.997, 0.048, 0.4254], ["Hf", 0.025, 0.2991, 0.3701], ["Si", 0.7635, 0.4867, 0.3713], ["O", 0.0635, 0.8915, 0.5267], ["O", 0.1192, 0.4264, 0.4281], ["O", 0.8267, 0.6958, 0.2342], ["Si", 0.9227, 0.5764, 0.4707], ["O", 0.9064, 0.1986, 0.7141], ["Si", 0.0388, 0.8775, 0.4671], ["Si", 0.4168, 0.6404, 0.7192], ["O", 0.437, 0.748, 0.6024], ["O", 0.7147, 0.8939, 0.6251], ["O", 0.8982, 0.9597, 0.753], ["Si", 0.6352, 0.2012, 0.5272], ["Si", 0.5594, 0.8603, 0.6395], ["O", 0.3271, 0.9793, 0.4682], ["O", 0.4974, 0.5636, 0.7438], ["O", 0.9696, 0.5008, 0.227], ["O", 0.4737, 0.7424, 0.8633], ["O", 0.6409, 0.5209, 0.3858], ["O", 0.0125, 0.5245, 0.5028], ["O", 0.1409, 0.032, 0.4374], ["O", 0.2459, 0.4997, 0.5128], ["Si", 0.3483, 0.4133, 0.6498], ["Si", 0.2265, 0.9216, 0.6566], ["O", 0.8086, 0.1328, 0.7948], ["O", 0.644, 0.0954, 0.3016], ["O", 0.0944, 0.8523, 0.8003], ["O", 0.8399, 0.6251, 0.7411], ["O", 0.7253, 0.2932, 0.5765], ["O", 0.3219, 0.3564, 0.4535], ["O", 0.0986, 0.8627, 0.2628], ["Si", 0.6998, 0.596, 0.5441], ["O", 0.549, 0.5326, 0.5184], ["Hf", 0.4356, 0.4403, 0.3792], ["O", 0.6303, 0.1432, 0.7232], ["Si", 0.8813, 0.1699, 0.5083], ["O", 0.2381, 0.9536, 0.88], ["Hf", 0.3983, 0.3309, 0.522], ["O", 0.8761, 0.5995, 0.3326], ["Si", 0.0497, 0.4193, 0.2459], ["O", 0.0862, 0.8746, 0.6881], ["O", 0.3627, 0.3187, 0.7926], ["O", 0.2108, 0.164, 0.5382], ["O", 0.3876, 0.2479, 0.3725], ["Hf", 0.9685, 0.8268, 0.7462], ["O", 0.3268, 0.7226, 0.3728], ["O", 0.9001, 0.8873, 0.4471], ["Si", 0.8069, 0.829, 0.2439], ["O", 0.5715, 0.9909, 0.2094], ["O", 0.9636, 0.1516, 0.4601], ["O", 0.8289, 0.3776, 0.7584], ["Si", 0.2645, 0.4698, 0.4553], ["O", 0.3246, 0.5339, 0.6719], ["Si", 0.2263, 0.8719, 0.2959], ["O", 0.791, 0.4403, 0.668], ["Si", 0.6728, 0.1815, 0.3545], ["O", 0.3781, 0.9686, 0.2702], ["O", 0.9974, 0.2993, 0.5427], ["O", 0.4824, 0.6019, 0.3225], ["O", 0.4637, 0.8402, 0.4632], ["Hf", 0.2764, 0.586, 0.3115], ["Hf", 0.3463, 0.0664, 0.4001], ["Si", 0.526, 0.9726, 0.2675], ["O", 0.2365, 0.7866, 0.6384], ["O", 0.9812, 0.9933, 0.5971], ["O", 0.6917, 0.3353, 0.3434], ["Si", 0.9317, 0.1176, 0.7627], ["O", 0.8203, 0.2092, 0.3764], ["O", 0.2268, 0.0083, 0.6077], ["O", 0.2471, 0.4103, 0.3489], ["O", 0.9631, 0.7427, 0.8833], ["Si", 0.7669, 0.4623, 0.7273], ["O", 0.6912, 0.8283, 0.2046], ["O", 0.7451, 0.8222, 0.3009], ["O", 0.5261, 0.7893, 0.6953], ["O", 0.7665, 0.7603, 0.5578], ["Si", 0.5933, 0.7711, 0.3239], ["Si", 0.1146, 0.8055, 0.8556], ["Hf", 0.9628, 0.6503, 0.2668], ["O", 0.8084, 0.0221, 0.5383], ["O", 0.2036, 0.1892, 0.872], ["O", 0.3586, 0.3856, 0.5943], ["O", 0.3161, 0.6515, 0.7596], ["Si", 0.2197, 0.2842, 0.824], ["O", 0.2201, 0.5106, 0.241], ["O", 0.0291, 0.7342, 0.4493], ["O", 0.8446, 0.4806, 0.4224], ["Si", 0.5249, 0.1047, 0.6756], ["O", 0.5458, 0.242, 0.6449], ["O", 0.7611, 0.2081, 0.492], ["H", 0.0294, 0.9701, 0.2451], ["H", 0.9883, 0.1882, 0.2305], ["H", 0.6301, 0.9503, 0.2015], ["H", 0.6165, 0.738, 0.1939], ["H", 0.9469, 0.6861, 0.9128], ["H", 0.5527, 0.8345, 0.8676], ["H", 0.2186, 0.1092, 0.8703], ["H", 0.2539, 0.9542, 0.9156]]}, "structure_after_r2scan": {"lattice_angstrom": [[11.0, 0.0, 0.0], [-5.5, 9.526, 0.0], [0.0, 0.0, 26.617]], "sites_fractional": [["Mo", 0.2251, 0.6893, 0.0508], ["S", 0.8912, 0.3564, 0.9918], ["S", 0.8911, 0.3561, 0.1093], ["Mo", 0.3921, 0.0229, 0.0514], ["S", 0.059, 0.6901, 0.9924], ["S", 0.0581, 0.6891, 0.1097], ["Mo", 0.2247, 0.1903, 0.0509], ["S", 0.8924, 0.8568, 0.9919], ["S", 0.8914, 0.8561, 0.1094], ["Mo", 0.3901, 0.5216, 0.05], ["S", 0.0582, 0.1897, 0.9919], ["S", 0.0579, 0.1898, 0.1095], ["Mo", 0.5582, 0.8568, 0.0506], ["S", 0.2237, 0.5227, 0.9915], ["S", 0.2243, 0.522, 0.1092], ["Mo", 0.5578, 0.3561, 0.0505], ["S", 0.2253, 0.0233, 0.9935], ["S", 0.2246, 0.0233, 0.1099], ["Mo", 0.7256, 0.6899, 0.0504], ["S", 0.3908, 0.3553, 0.9916], ["S", 0.3914, 0.3567, 0.1093], ["Mo", 0.892, 0.023, 0.0506], ["S", 0.5583, 0.6898, 0.9918], ["S", 0.5563, 0.6874, 0.1081], ["Mo", 0.7248, 0.19, 0.0505], ["S", 0.3914, 0.8568, 0.9922], ["S", 0.3913, 0.8553, 0.1096], ["Mo", 0.8915, 0.5227, 0.0507], ["S", 0.5573, 0.189, 0.9921], ["S", 0.5589, 0.1905, 0.1097], ["Mo", 0.0577, 0.856, 0.0511], ["S", 0.7251, 0.5229, 0.9918], ["S", 0.7248, 0.5229, 0.1093], ["Mo", 0.0575, 0.3559, 0.0505], ["S", 0.7252, 0.0231, 0.9918], ["S", 0.726, 0.0241, 0.1087], ["O", 0.1941, 0.4071, 0.8387], ["O", 0.3448, 0.0111, 0.693], ["O", 0.3562, 0.3227, 0.6927], ["O", 0.4913, 0.8157, 0.2882], ["O", 0.5243, 0.2603, 0.5106], ["O", 0.2266, 0.9263, 0.3526], ["O", 0.8038, 0.5783, 0.5105], ["Hf", 0.2655, 0.6081, 0.8345], ["Si", 0.7686, 0.2065, 0.747], ["O", 0.5823, 0.3794, 0.7434], ["O", 0.5169, 0.0277, 0.5356], ["O", 0.4018, 0.5909, 0.4304], ["O", 0.6591, 0.4913, 0.5958], ["O", 0.0332, 0.4147, 0.309], ["Si", 0.3909, 0.9079, 0.5013], ["O", 0.1419, 0.5507, 0.5888], ["Si", 0.4436, 0.3914, 0.746], ["Si", 0.1104, 0.0142, 0.5681], ["O", 0.2773, 0.7895, 0.5393], ["O", 0.1343, 0.6707, 0.8528], ["O", 0.0089, 0.1095, 0.3713], ["Si", 0.2678, 0.7143, 0.5923], ["O", 0.5295, 0.0911, 0.3918], ["O", 0.9485, 0.9877, 0.2402], ["Si", 0.0838, 0.4614, 0.537], ["O", 0.9623, 0.2626, 0.2212], ["O", 0.5409, 0.997, 0.6411], ["O", 0.069, 0.1865, 0.7794], ["O", 0.5898, 0.8197, 0.3818], ["Si", 0.4401, 0.753, 0.4122], ["Si", 0.8061, 0.9114, 0.5793], ["Si", 0.6712, 0.3626, 0.6203], ["O", 0.1689, 0.7023, 0.2941], ["Si", 0.9877, 0.0443, 0.426], ["Hf", 0.0186, 0.2963, 0.3693], ["Si", 0.755, 0.4842, 0.3717], ["O", 0.0517, 0.8876, 0.5272], ["O", 0.1096, 0.4205, 0.4283], ["O", 0.8241, 0.701, 0.2352], ["Si", 0.9136, 0.5729, 0.4714], ["O", 0.8816, 0.185, 0.712], ["Si", 0.0298, 0.874, 0.4675], ["Si", 0.4054, 0.6348, 0.7211], ["O", 0.426, 0.741, 0.6034], ["O", 0.7031, 0.8898, 0.626], ["O", 0.8689, 0.9429, 0.7494], ["Si", 0.6236, 0.1948, 0.5275], ["Si", 0.5472, 0.8539, 0.6407], ["O", 0.3156, 0.9741, 0.4695], ["O", 0.4858, 0.5563, 0.7443], ["O", 0.9616, 0.501, 0.2277], ["O", 0.4357, 0.705, 0.8705], ["O", 0.6329, 0.5196, 0.3857], ["O", 0.0028, 0.5192, 0.5031], ["O", 0.1321, 0.0293, 0.4382], ["O", 0.2348, 0.4922, 0.5131], ["Si", 0.3356, 0.4104, 0.6498], ["Si", 0.2111, 0.9118, 0.6573], ["O", 0.7932, 0.1234, 0.7941], ["O", 0.6367, 0.0909, 0.3038], ["O", 0.0605, 0.8346, 0.8012], ["O", 0.8186, 0.6138, 0.7403], ["O", 0.7122, 0.2852, 0.5772], ["O", 0.3129, 0.3514, 0.454], ["O", 0.093, 0.864, 0.2651], ["Si", 0.6896, 0.5909, 0.5447], ["O", 0.5397, 0.5278, 0.5182], ["Hf", 0.4272, 0.4372, 0.3792], ["O", 0.6111, 0.1362, 0.7244], ["Si", 0.8697, 0.1639, 0.5089], ["O", 0.197, 0.9309, 0.8809], ["Hf", 0.388, 0.327, 0.5224], ["O", 0.8692, 0.5963, 0.3332], ["Si", 0.0406, 0.4177, 0.2455], ["O", 0.0695, 0.8615, 0.6885], ["O", 0.3418, 0.3094, 0.7917], ["O", 0.2009, 0.1602, 0.5397], ["O", 0.3799, 0.2453, 0.3737], ["Hf", 0.9453, 0.8148, 0.7447], ["O", 0.3165, 0.7157, 0.3733], ["O", 0.8908, 0.883, 0.4471], ["Si", 0.8063, 0.8355, 0.245], ["O", 0.5711, 0.9968, 0.2102], ["O", 0.9549, 0.1465, 0.4615], ["O", 0.8131, 0.3685, 0.7593], ["Si", 0.2548, 0.4643, 0.4554], ["O", 0.312, 0.5294, 0.6735], ["Si", 0.2217, 0.8709, 0.2965], ["O", 0.7728, 0.4278, 0.6689], ["Si", 0.6657, 0.179, 0.3562], ["O", 0.3726, 0.9674, 0.2701], ["O", 0.9851, 0.2931, 0.5437], ["O", 0.4747, 0.5994, 0.3221], ["O", 0.4525, 0.8348, 0.4635], ["Hf", 0.2696, 0.5844, 0.3107], ["Hf", 0.3397, 0.0644, 0.4014], ["Si", 0.521, 0.9722, 0.2677], ["O", 0.2246, 0.7789, 0.639], ["O", 0.9691, 0.9891, 0.5977], ["O", 0.6827, 0.3318, 0.3444], ["Si", 0.9089, 0.1026, 0.7597], ["O", 0.8144, 0.2083, 0.3779], ["O", 0.2122, 0.9997, 0.6086], ["O", 0.2399, 0.4075, 0.349], ["O", 0.9259, 0.7115, 0.8827], ["Si", 0.7481, 0.4503, 0.728], ["O", 0.6975, 0.8414, 0.2044], ["O", 0.7379, 0.8231, 0.3013], ["O", 0.5148, 0.7833, 0.6967], ["O", 0.7548, 0.7545, 0.5593], ["Si", 0.5851, 0.7688, 0.3238], ["Si", 0.0792, 0.7821, 0.8559], ["Hf", 0.9564, 0.6509, 0.2675], ["O", 0.7956, 0.0157, 0.5387], ["O", 0.1758, 0.1717, 0.8689], ["O", 0.3497, 0.3861, 0.5942], ["O", 0.3074, 0.6468, 0.7624], ["Si", 0.1935, 0.2666, 0.8208], ["O", 0.2112, 0.5082, 0.2407], ["O", 0.0212, 0.7307, 0.4502], ["O", 0.8337, 0.4772, 0.4235], ["Si", 0.5077, 0.0963, 0.6762], ["O", 0.5285, 0.2324, 0.6445], ["O", 0.7498, 0.2023, 0.4923], ["H", 0.0289, 0.9764, 0.2496], ["H", 0.9803, 0.1871, 0.2291], ["H", 0.635, 0.9626, 0.2018], ["H", 0.628, 0.754, 0.1895], ["H", 0.9002, 0.636, 0.906], ["H", 0.5075, 0.7506, 0.8954], ["H", 0.1885, 0.0901, 0.8682], ["H", 0.2196, 0.9354, 0.9161]]}, "definitions": "The barrier for holes is the channel's valence edge less the insulator's, and that for electrons is the insulator's conduction edge less the channel's. By our own rule, the glass's valence edge passes over one filled level for every 20 anions, which in oxides usually puts it 0.2 to 0.7 eV under the highest, and with nitrogen can put it further. Its conduction edge passes over up to as many empty levels that are spread over fewer than ten atoms.", "run_times": ["r²SCAN and HSE06 on the channel in our DFT code, 2 runs (3 to 12 atoms): 8 to 30 s each on 16 vCPUs (AMD EPYC, Intel Xeon).", "melt, quench and vibrations of the glass with PET-MAD, 6 runs (105 atoms): 878 to 936 s each on 4 vCPUs (Intel Xeon).", "r²SCAN relaxation of the glass in our DFT code, 6 runs (105 atoms): 92 to 231 s each on 16 vCPUs (AMD EPYC, Intel Xeon).", "levels of the glass in our DFT code, once with HSE06 and twice with dielectric-dependent PBE0, 6 runs (105 atoms): 227 to 608 s each on 16 vCPUs (AMD EPYC, Intel Xeon).", "melt and quench of the film with PET-MAD, 16 runs (132 atoms): 794 to 2,226 s each on 4 vCPUs (AMD EPYC, Intel Xeon).", "relaxation of the sheet on the film with PET-MAD and D3, 16 runs (168 atoms): 414 to 734 s each on 4 vCPUs (AMD EPYC).", "r²SCAN+rVV10 relaxation of the stack in our DFT code, 16 runs (168 atoms): 65 to 199 s each on 16 vCPUs (AMD EPYC, Intel Xeon)."]}